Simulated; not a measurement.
{"formula": "SrVO2(SeO3)F", "space_group": "Pbca", "property": "refractive index and optical absorption", "method": {"name": "r²SCAN by independent particles, moved to HSE06's gap, without excitons, local fields, phonons or spin–orbit coupling", "program": "dft", "known_error": "In our tests on 54 crystals with direct gaps over 1.2 eV, it missed the refractive index measured below the gap by 3% on average, while Abbe numbers were about a quarter too high, and absorption near the edge was often only half the measured."}, "notes": ["The onsets share the error of HSE06's gap. In our tests on 35 oxides of early transition metals to which it gave over 4 eV, HSE06's gap was always wider than the measured one, mostly an edge of absorption, by 1.0 eV on average.", "The remaining notes are on the crystal's structure and ground state.", "In our tests on thirteen oxides of pentavalent V, the gap in r²SCAN was from 13% narrower than the measured one to 30% wider, and more often wider."], "values": {"refractive_index_at_long_wavelengths": 1.92, "electronic_permittivity": 3.69, "refractive_index_at_589_nm": 1.97, "refractive_index_at_589_nm_by_polarisation": {"along a": 1.94, "along b": 2.09, "along c": 1.89}, "birefringence_at_long_wavelengths": 0.173, "birefringence_at_589_nm": 0.199, "abbe_number": 25, "onset_of_direct_absorption_at_1_per_μm_eV": 4.52, "onset_above_band_gap_eV": 0.03, "onset_of_direct_absorption_at_10_per_μm_eV": 4.66, "direct_absorption_at_589_nm_per_μm": 0, "efficiency_of_an_ideal_solar_cell_0.5_μm_thick_by_direct_absorption_percent": 0.0}, "structure": {"cell": {"a": 8.033, "b": 12.888, "c": 9.806}, "sites": [["Sr", "8c", 0.136, 0.1792, 0.2341], ["V", "8c", 0.0862, 0.5962, 0.9511], ["Se", "8c", 0.1707, 0.5915, 0.5542], ["O", "8c", 0.0484, 0.0158, 0.373], ["O", "8c", 0.1284, 0.6122, 0.391], ["O", "8c", 0.1363, 0.1545, 0.5692], ["O", "8c", 0.1859, 0.6684, 0.8428], ["O", "8c", 0.2288, 0.0387, 0.0575], ["F", "8c", 0.0982, 0.7011, 0.1061]], "relaxed_in": "r²SCAN", "starting_structure": "a measured one from the Crystallography Open Database"}, "ground_state": {"method": "r²SCAN", "program": "dft", "energy_above_hull_meV_per_atom": 0, "magnetic_order": "none"}, "notes_on_the_results": {"notes": ["Every transition is moved up by 1.19 eV, which makes the least direct gap 4.49 eV, as in HSE06. That is also its band gap.", "The transition across r²SCAN's least direct gap, at Γ, is weak: its Kane energy 2|p|²/m is 0.12 eV, as a mean over polarisations (0.05 along a, 0.29 along b and 0.02 along c). That is summed over the 6 transitions within about 0.03 eV of the lowest. The first transition at that point whose mean Kane energy is 1 eV or more lies 0.34 eV higher.", "Some polarisation reaches 1 per μm at 4.49 eV, and at 4.61 eV all of them do, a spread of 0.12 eV. By axis, it is first reached at 4.57 eV along a, 4.49 eV along b and 4.61 eV along c.", "Up to 11 eV, the mean ε₂, smoothed by 0.1 eV, has 6 peaks, of which the lowest in energy and the most prominent are 2.8 at 4.8 eV, 3.8 at 5.2 eV, 4.0 at 6.9 eV and 4.1 at 9.1 eV."]}, "run_times": {"this_property": ["HSE06 single point with band energies (72 atoms, 4 k-points, bands at 6 k-points): 59 s on 32 vCPUs (AMD EPYC).", "r²SCAN single point with independent-particle optics (72 atoms, 24 k-points, 599 bands, k·p interpolation between the k-points): 2.3 min on 16 vCPUs (AMD EPYC).", "r²SCAN single point with independent-particle optics (72 atoms, 24 k-points, 1 k-point for the optics, 192 empty bands): 69 s on 16 vCPUs (AMD EPYC).", "Together these used 87 vCPU-minutes."]}}